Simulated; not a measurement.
{"subject": "Diffusion of P along the Σ5 (210)[001] symmetric tilt boundary of Mo (bcc)", "series": ["Solutes and the host's own atoms diffusing along the Σ5 (210)[001] symmetric tilt boundary of Mo (bcc), in which the moving element changes", "Diffusion of P along grain boundaries of Mo (bcc), in which the boundary changes", "Diffusion of P along the Σ5 (210)[001] symmetric tilt boundary of metals, in which the host changes"], "method": "Plane-wave PAW r²SCAN, at a cutoff of 450 eV, with no spin–orbit coupling, zero-point energy, tunnelling or entropy. The periodic cell has 146 sites and one defect, 7.0 Å from its images. Its size is fixed, as are the atoms at its second boundary, 13.1 Å away. The perfect crystal's cell has 128 sites, and meshes that are about as dense. A learned potential proposed the defect's forms and the hops between them, some of several atoms at once, within about 4.5 Å of the boundary. An optimiser of ours then relaxed on r²SCAN's forces the forms that might be lowest, and the forms and saddles of the lowest routes, aiming at 0.03 eV/Å, on 4 k-points and with a Gaussian smearing of 0.25 eV. Those runs had no spin. It passed by those of the host's hops that the potential, corrected by the case's DFT results, put about 0.3 eV or more under their route's top. Hops in which atoms pass from site to site in a ring round the cell were left out. Each relaxed hop was traced from end to end, in steps that move no atom by more than about 1 Å, so a short one may have no points but its ends and its top. No frequencies were calculated. Each energy is a single point on 24 k-points, with a search for lower electronic states, extrapolated from a smearing of 0.15 eV. There the program solves a few k-points and interpolates to the rest, and the search's trials take a coarser mesh. The other methods are such single points on r²SCAN's deciding structures, on 24 k-points, scaled to their own volume of Mo: PBEsol (300 eV, lengths × 0.9932) and RPBE (300 eV, lengths × 1.008). Lengths, charges and moments are r²SCAN's. A route is a chain of hops that carries P on without end, at least partly along the named direction, and its migration barrier is its highest point over that defect's lowest form. A guest and its vacancy or extra atom travel together, within about half the cell's width, so routes on which they part are left out. Each activation energy counts from the lowest state in its own cell, so where the boundary binds the mover it can have a higher one than the crystal and still carry more. An activation energy adds the cost of forming that defect from the lowest state of P in the same cell, with the host's atoms taken from or given to the perfect crystal.", "known_errors": "In random cases without a gap, a second search, twice as hard and on another potential, changed the easiest direction's value by 0.03 eV on average (2% of the mean value), and by over 0.1 eV in 4 of 32, and the other direction's by 0.02 eV on average (1% of the mean value), and by over 0.1 eV in 3 of 32. In tests, mostly of metals' grain boundaries, a new search in a cell of about twice the area changed the easiest direction's value by 0.15 eV on average (8% of the mean value), and by over 0.1 eV in 7 of 12, and the other direction's by 0.13 eV on average (6% of the mean value), and by over 0.1 eV in 3 of 11. One ordered boundary or interface at 0 K isn't a real one, which is more disordered and has many routes.", "lab_check": "This sort missed its lab check, of activation energies in metals. Differences between guests in one metal were off by 0.41 eV, or 148% of their measured size. Differences between metals' self-diffusion were off by 0.50 eV, or 54% of their measured size. Most guests' measurements are of the triple product, which includes segregation, and were compared with the route's top over the guest in the perfect crystal. The median of three of our higher-energy boundaries stood for a polycrystal. Each was taken in its easiest direction, though a real polycrystal needs the harder ones too.", "clean_boundary": {"method": "r²SCAN", "crystal": "bcc", "sigma": 5, "disorientation_deg": 36.87, "energy_J_m2": 2.16, "excess_volume_A": 0.24, "work_of_separation_J_m2": 4.6, "roomiest_hole_radius_A": 2.07, "roomiest_hole_radius_in_the_bulk_A": 1.76, "repeat_in_coincidence_cells": 4, "found_by": "A search of 8,089 trials on interatomic potentials, ranked by the learned PET-MAD, varied the grains' slide, the boundary's number of atoms and its repeat, at the crystal's composition. r²SCAN relaxed the lowest candidates, and this is the lowest of those that ended soundly, or the simplest that ties with it. Another form lies within 3% of its energy."}, "doubts": ["Some of these results are doubtful; see the notes after them."], "in_the_perfect_crystal": [{"defect": "P on a site", "searched": {"PET-MAD": {"starts": 5, "forms": 1}, "r²SCAN": {"forms": 1}}, "forms": [{"form": "A", "P": {"neighbours_A": {"Mo": [2.72, 2.72, 2.72, 2.72, 2.72, 2.72, 2.72, 2.72, 3.14, 3.14, 3.14, 3.14, 3.14, 3.14]}, "next_atom_beyond_those_A": 4.45, "Voronoi_volume_A3": 15.5, "from_the_nearest_Mo_site_A": 0.0, "Bader_charge_e": -1.04}, "over_the_lowest_form_eV": {"r²SCAN": 0.0}}], "lowest_form_over_the_lowest_state_of_P_here_eV": {"r²SCAN": 0.0, "PBEsol": 0.0, "RPBE": 0.0}}, {"defect": "P in place of Mo, with one Mo vacancy", "searched": {"PET-MAD": {"starts": 25, "forms": 6, "paths": 16}, "r²SCAN": {"forms": 2, "paths": 2}}, "forms": [{"form": "A", "P": {"neighbours_A": {"Mo": [2.65, 2.65, 2.66, 2.78, 2.78, 2.79, 2.88, 2.99, 2.99, 3.0, 3.25, 3.25, 3.25]}, "next_atom_beyond_those_A": 4.29, "Voronoi_volume_A3": 17.2, "from_the_nearest_Mo_site_A": 0.19, "Bader_charge_e": -0.99}, "emptiest_Mo_site_before_it_was_emptied": {"neighbours_A": {"Mo": [2.73, 2.73, 2.73, 2.73, 2.73, 2.73, 2.73, 2.73, 3.15, 3.15, 3.15, 3.15, 3.15, 3.15]}, "next_atom_beyond_those_A": 4.46, "Voronoi_volume_A3": 15.6}, "nearest_atom_to_that_site_now_A": 2.54, "P_to_that_A": 2.54, "over_the_lowest_form_eV": {"r²SCAN": 0.0}}, {"form": "B", "P": {"neighbours_A": {"Mo": [2.66, 2.66, 2.66, 2.66, 2.76, 2.76, 2.77, 2.77, 3.12, 3.13, 3.13, 3.13, 3.23]}, "next_atom_beyond_those_A": 4.37, "Voronoi_volume_A3": 15.7, "from_the_nearest_Mo_site_A": 0.08, "Bader_charge_e": -1.08}, "emptiest_Mo_site_before_it_was_emptied": {"neighbours_A": {"Mo": [2.73, 2.73, 2.73, 2.73, 2.73, 2.73, 2.73, 2.73, 3.15, 3.15, 3.15, 3.15, 3.15, 3.15]}, "next_atom_beyond_those_A": 4.46, "Voronoi_volume_A3": 15.6}, "nearest_atom_to_that_site_now_A": 2.7, "P_to_that_A": 3.07, "over_the_lowest_form_eV": {"r²SCAN": 0.15}}], "lowest_form_over_the_lowest_state_of_P_here_eV": {"r²SCAN": 2.67, "PBEsol": 2.69, "RPBE": 2.44}, "main_hops": [{"hop": 1, "between_forms": ["A", "A"], "atoms_that_move_A": [["P", 2.36]], "P_at_the_top": {"neighbours_A": {"Mo": [2.58, 2.58, 2.58, 2.58, 2.58, 2.59]}, "next_atom_beyond_those_A": 3.43, "Voronoi_volume_A3": 18.7, "Bader_charge_e": -0.85}, "top_over_its_two_ends_eV": {"r²SCAN": [0.28, 0.28]}, "top_over_the_lowest_form_eV": {"r²SCAN": 0.28}}, {"hop": 2, "between_forms": ["A", "B"], "atoms_that_move_A": [["Mo", 2.67]], "Mo_at_the_top": {"neighbours_A": {"Mo": [2.62, 2.62, 2.72, 2.73, 2.74], "P": [2.62]}, "next_atom_beyond_those_A": 3.14, "Voronoi_volume_A3": 19.2, "Bader_charge_e": 0.23}, "top_over_its_two_ends_eV": {"r²SCAN": [1.37, 1.22]}, "top_over_the_lowest_form_eV": {"r²SCAN": 1.37}}], "lowest_route_in_any_direction": {"hops_in_a_repeat": 5, "repeat_A": 2.74, "highest_hop": 2, "migration_barrier_eV": {"r²SCAN": 1.37, "PBEsol": 1.21, "RPBE": 1.18}}}, {"defect": "P as an interstitial, or on a site beside an interstitial Mo atom", "searched": {"PET-MAD": {"starts": 39, "forms": 2, "paths": 25}, "r²SCAN": {"forms": 1, "paths": 1}}, "forms": [{"form": "A", "P": {"neighbours_A": {"Mo": [2.16, 2.16, 2.31, 2.31, 2.31, 2.31]}, "next_atom_beyond_those_A": 3.55, "Voronoi_volume_A3": 11.5, "from_the_nearest_Mo_site_A": 1.58, "Bader_charge_e": -1.06}, "over_the_lowest_form_eV": {"r²SCAN": 0.0}}], "lowest_form_over_the_lowest_state_of_P_here_eV": {"r²SCAN": 3.84, "PBEsol": 4.06, "RPBE": 3.55}, "main_hops": [{"hop": 1, "between_forms": ["A", "A"], "atoms_that_move_A": [["P", 1.57]], "P_at_the_top": {"neighbours_A": {"Mo": [2.19, 2.2, 2.2, 2.21, 2.74, 2.76, 2.78, 2.81]}, "next_atom_beyond_those_A": 3.65, "Voronoi_volume_A3": 12.1, "Bader_charge_e": -0.94}, "top_over_its_two_ends_eV": {"r²SCAN": [0.38, 0.38]}, "top_over_the_lowest_form_eV": {"r²SCAN": 0.38}}], "lowest_route_in_any_direction": {"hops_in_a_repeat": 2, "repeat_A": 3.15, "highest_hop": 1, "migration_barrier_eV": {"r²SCAN": 0.38, "PBEsol": 0.3, "RPBE": 0.31}}}], "at_the_boundary": [{"defect": "P on a site", "searched": {"PET-MAD": {"starts": 43, "forms": 27}, "r²SCAN": {"forms": 2}}, "forms": [{"form": "A", "P": {"height_A": 0.64, "neighbours_A": {"Mo": [2.45, 2.48, 2.49, 2.5, 2.51, 2.56, 2.61, 2.62, 2.84, 2.85]}, "next_atom_beyond_those_A": 4.0, "Voronoi_volume_A3": 12.9, "from_the_nearest_Mo_site_A": 0.61, "Bader_charge_e": -1.22}, "host_atoms_well_off_their_sites": 1, "over_the_lowest_form_eV": {"r²SCAN": 0.0}}], "lowest_form_over_the_lowest_state_of_P_here_eV": {"r²SCAN": 0.0, "PBEsol": 0.0, "RPBE": 0.0}}, {"defect": "P in place of Mo, with one Mo vacancy", "searched": {"PET-MAD": {"starts": 329, "forms": 370, "paths": 727}, "r²SCAN": {"forms": 52, "paths": 35, "further_tops_looked_at": 21}}, "forms": [{"form": "A", "P": {"height_A": 0.49, "neighbours_A": {"Mo": [2.44, 2.46, 2.5, 2.57, 2.58, 2.65, 2.66, 2.72, 2.95]}, "next_atom_beyond_those_A": 3.76, "Voronoi_volume_A3": 15.3, "from_the_nearest_Mo_site_A": 0.52, "Bader_charge_e": -1.1}, "emptiest_Mo_site_before_it_was_emptied": {"height_A": 0.0, "neighbours_A": {"Mo": [2.51, 2.51, 2.59, 2.59, 2.83, 2.83, 2.86, 2.86]}, "next_atom_beyond_those_A": 3.3, "Voronoi_volume_A3": 16.4}, "nearest_atom_to_that_site_now_A": 2.15, "P_to_that_A": 2.35, "host_atoms_well_off_their_sites": 1, "over_the_lowest_form_eV": {"r²SCAN": 0.0}}, {"form": "B", "P": {"height_A": 0.48, "neighbours_A": {"Mo": [2.44, 2.47, 2.49, 2.57, 2.58, 2.66, 2.66, 2.72, 2.96]}, "next_atom_beyond_those_A": 3.76, "Voronoi_volume_A3": 15.3, "from_the_nearest_Mo_site_A": 1.13, "Bader_charge_e": -1.1}, "emptiest_Mo_site_before_it_was_emptied": {"height_A": 0.29, "neighbours_A": {"Mo": [2.51, 2.57, 2.59, 2.64, 2.72, 2.76, 2.78, 2.94, 3.03]}, "next_atom_beyond_those_A": 3.26, "Voronoi_volume_A3": 15.8}, "nearest_atom_to_that_site_now_A": 1.81, "P_to_that_A": 1.81, "host_atoms_well_off_their_sites": 1, "over_the_lowest_form_eV": {"r²SCAN": 0.02}}, {"form": "C", "P": {"height_A": 1.05, "neighbours_A": {"Mo": [2.51, 2.54, 2.55, 2.58, 2.61, 2.74, 2.78, 2.8, 2.95, 2.99]}, "next_atom_beyond_those_A": 3.57, "Voronoi_volume_A3": 14.9, "from_the_nearest_Mo_site_A": 0.58, "Bader_charge_e": -1.15}, "emptiest_Mo_site_before_it_was_emptied": {"height_A": 0.29, "neighbours_A": {"Mo": [2.51, 2.57, 2.59, 2.64, 2.72, 2.76, 2.78, 2.94, 3.03]}, "next_atom_beyond_those_A": 3.26, "Voronoi_volume_A3": 15.8}, "nearest_atom_to_that_site_now_A": 1.38, "P_to_that_A": 3.37, "host_atoms_well_off_their_sites": 2, "over_the_lowest_form_eV": {"r²SCAN": 0.06}}, {"form": "D", "P": {"height_A": 1.06, "neighbours_A": {"Mo": [2.48, 2.51, 2.52, 2.53, 2.59, 2.66, 2.78, 2.92, 3.0]}, "next_atom_beyond_those_A": 3.27, "Voronoi_volume_A3": 14.6, "from_the_nearest_Mo_site_A": 0.34, "Bader_charge_e": -1.16}, "emptiest_Mo_site_before_it_was_emptied": {"height_A": 0.13, "neighbours_A": {"Mo": [2.51, 2.57, 2.58, 2.64, 2.73, 2.82, 2.86, 3.0, 3.04]}, "next_atom_beyond_those_A": 3.26, "Voronoi_volume_A3": 16.4}, "nearest_atom_to_that_site_now_A": 1.38, "P_to_that_A": 3.15, "host_atoms_well_off_their_sites": 1, "over_the_lowest_form_eV": {"r²SCAN": 0.25}}, {"form": "E", "P": {"height_A": 0.66, "neighbours_A": {"Mo": [2.41, 2.46, 2.48, 2.48, 2.49, 2.56, 2.6, 2.74, 2.85]}, "next_atom_beyond_those_A": 3.96, "Voronoi_volume_A3": 13.7, "from_the_nearest_Mo_site_A": 0.86, "Bader_charge_e": -1.19}, "emptiest_Mo_site_before_it_was_emptied": {"height_A": 1.05, "neighbours_A": {"Mo": [2.58, 2.65, 2.65, 2.66, 2.69, 2.72, 2.86, 2.94, 3.05, 3.11, 3.13, 3.18, 3.3]}, "next_atom_beyond_those_A": 4.13, "Voronoi_volume_A3": 15.7}, "nearest_atom_to_that_site_now_A": 2.46, "P_to_that_A": 2.56, "host_atoms_well_off_their_sites": 1, "over_the_lowest_form_eV": {"r²SCAN": 0.58}}, {"form": "F", "P": {"height_A": 0.02, "neighbours_A": {"Mo": [2.35, 2.37, 2.45, 2.46, 2.51, 2.52, 2.87, 2.9]}, "next_atom_beyond_those_A": 3.64, "Voronoi_volume_A3": 14.1, "from_the_nearest_Mo_site_A": 1.05, "Bader_charge_e": -1.2}, "emptiest_Mo_site_before_it_was_emptied": {"height_A": 1.04, "neighbours_A": {"Mo": [2.57, 2.63, 2.65, 2.65, 2.69, 2.79, 2.83, 3.03, 3.06, 3.11, 3.13, 3.17, 3.32]}, "next_atom_beyond_those_A": 4.13, "Voronoi_volume_A3": 15.8}, "nearest_atom_to_that_site_now_A": 2.35, "P_to_that_A": 3.72, "over_the_lowest_form_eV": {"r²SCAN": 1.13}}], "lowest_form_over_the_lowest_state_of_P_here_eV": {"r²SCAN": 1.43, "PBEsol": 1.52, "RPBE": 1.34}, "main_hops": [{"hop": 1, "between_forms": ["one that isn't listed", "one that isn't listed"], "atoms_that_move_A": [["Mo", 2.29]], "Mo_at_the_top": {"height_A": 0.11, "neighbours_A": {"P": [2.41], "Mo": [2.57, 2.63, 2.66, 2.74, 3.0, 3.01]}, "next_atom_beyond_those_A": 3.24, "Voronoi_volume_A3": 18.3, "Bader_charge_e": 0.21}, "top_over_the_lowest_form_eV": {"r²SCAN": 1.29}}, {"hop": 2, "between_forms": ["one that isn't listed", "one that isn't listed"], "atoms_that_move_A": [["P", 2.86], ["Mo", 1.04]], "P_at_the_top": {"height_A": 1.03, "neighbours_A": {"Mo": [2.32, 2.33, 2.4, 2.41, 2.49, 2.77]}, "next_atom_beyond_those_A": 3.09, "Voronoi_volume_A3": 15.3, "Bader_charge_e": -1.04}, "top_over_the_lowest_form_eV": {"r²SCAN": 1.31}}, {"hop": 3, "between_forms": ["one that isn't listed", "one that isn't listed"], "atoms_that_move_A": [["P", 2.84], ["Mo", 1.03]], "P_at_the_top": {"height_A": 0.91, "neighbours_A": {"Mo": [2.33, 2.42, 2.43, 2.48, 2.63]}, "next_atom_beyond_those_A": 3.03, "Voronoi_volume_A3": 16.5, "Bader_charge_e": -0.97}, "top_over_the_lowest_form_eV": {"r²SCAN": 1.37}}, {"hop": 4, "between_forms": ["E", "D"], "atoms_that_move_A": [["P", 2.81], ["Mo", 0.96]], "P_at_the_top": {"height_A": 1.02, "neighbours_A": {"Mo": [2.32, 2.33, 2.4, 2.42, 2.5]}, "next_atom_beyond_those_A": 2.8, "Voronoi_volume_A3": 15.4, "Bader_charge_e": -1.03}, "top_over_its_two_ends_eV": {"r²SCAN": [0.8, 1.14]}, "top_over_the_lowest_form_eV": {"r²SCAN": 1.38}}, {"hop": 5, "between_forms": ["one that isn't listed", "one that isn't listed"], "atoms_that_move_A": [["Mo", 2.59], ["Mo", 1.12]], "Mo_at_the_top": {"height_A": 1.84, "neighbours_A": {"P": [2.36], "Mo": [2.53, 2.59, 2.69, 2.79, 2.82, 2.84]}, "next_atom_beyond_those_A": 3.29, "Voronoi_volume_A3": 17.7, "Bader_charge_e": 0.13}, "top_over_the_lowest_form_eV": {"r²SCAN": 2.21}}, {"hop": 6, "between_forms": ["C", "F"], "atoms_that_move_A": [["P", 3.3], ["Mo", 0.94], ["Mo", 0.94]], "P_at_the_top": {"height_A": 0.67, "neighbours_A": {"Mo": [2.25, 2.29, 2.35]}, "next_atom_beyond_those_A": 2.59, "Voronoi_volume_A3": 16.0, "Bader_charge_e": -0.97}, "top_over_its_two_ends_eV": {"r²SCAN": [2.24, 1.17]}, "top_over_the_lowest_form_eV": {"r²SCAN": 2.3}}], "lowest_route_along_[001]": {"highest_hop": 4, "migration_barrier_eV": {"r²SCAN": 1.38, "PBEsol": 1.31, "RPBE": 1.21}}, "lowest_route_along_[1-20]": {"hops_in_a_repeat": 15, "repeat_A": {"[001]": 0.0, "[1-20]": 7.05}, "highest_hop": 6, "migration_barrier_eV": {"r²SCAN": 2.3, "PBEsol": 2.3, "RPBE": 2.09}}}, {"defect": "P as an interstitial, or on a site beside an interstitial Mo atom", "searched": {"PET-MAD": {"starts": 346, "forms": 139, "paths": 723}, "r²SCAN": {"forms": 26, "paths": 17, "further_tops_looked_at": 17}}, "forms": [{"form": "A", "P": {"height_A": 1.09, "neighbours_A": {"Mo": [2.31, 2.31, 2.36, 2.36, 2.42, 2.43, 2.43, 2.7, 2.93]}, "next_atom_beyond_those_A": 3.77, "Voronoi_volume_A3": 11.4, "from_the_nearest_Mo_site_A": 1.81, "Bader_charge_e": -1.29}, "over_the_lowest_form_eV": {"r²SCAN": 0.0}}, {"form": "B", "P": {"height_A": 1.09, "neighbours_A": {"Mo": [2.31, 2.32, 2.36, 2.36, 2.42, 2.42, 2.43, 2.7, 2.92]}, "next_atom_beyond_those_A": 3.78, "Voronoi_volume_A3": 11.4, "from_the_nearest_Mo_site_A": 1.3, "Bader_charge_e": -1.29}, "host_atoms_well_off_their_sites": 3, "over_the_lowest_form_eV": {"r²SCAN": 0.03}}, {"form": "C", "P": {"height_A": 1.1, "neighbours_A": {"Mo": [2.31, 2.32, 2.36, 2.36, 2.42, 2.42, 2.43, 2.7, 2.93]}, "next_atom_beyond_those_A": 3.78, "Voronoi_volume_A3": 11.4, "from_the_nearest_Mo_site_A": 1.1, "Bader_charge_e": -1.29}, "Mo_atom_farthest_off_a_site": {"height_A": 0.51, "neighbours_A": {"P": [2.31], "Mo": [2.46, 2.55, 2.65, 2.77, 2.85, 2.92, 2.95, 2.97]}, "next_atom_beyond_those_A": 3.03, "Voronoi_volume_A3": 15.1, "from_the_nearest_Mo_site_A": 1.37}, "P_to_that_A": 2.31, "host_atoms_well_off_their_sites": 5, "over_the_lowest_form_eV": {"r²SCAN": 0.04}}, {"form": "D", "P": {"height_A": 0.0, "neighbours_A": {"Mo": [2.27, 2.27, 2.4, 2.41]}, "next_atom_beyond_those_A": 2.7, "Voronoi_volume_A3": 13.2, "from_the_nearest_Mo_site_A": 1.74, "Bader_charge_e": -1.12}, "over_the_lowest_form_eV": {"r²SCAN": 0.36}}, {"form": "E", "P": {"height_A": 0.0, "neighbours_A": {"Mo": [2.26, 2.27, 2.39, 2.4]}, "next_atom_beyond_those_A": 2.7, "Voronoi_volume_A3": 13.2, "from_the_nearest_Mo_site_A": 1.74, "Bader_charge_e": -1.11}, "host_atoms_well_off_their_sites": 5, "over_the_lowest_form_eV": {"r²SCAN": 0.48}}, {"form": "F", "P": {"height_A": 0.34, "neighbours_A": {"Mo": [2.35, 2.37, 2.39, 2.41, 2.47, 2.5, 2.65]}, "next_atom_beyond_those_A": 3.43, "Voronoi_volume_A3": 13.8, "from_the_nearest_Mo_site_A": 1.28, "Bader_charge_e": -1.07}, "Mo_atom_farthest_off_a_site": {"height_A": 0.74, "neighbours_A": {"P": [2.5], "Mo": [2.56, 2.59, 2.61, 2.66, 2.68, 2.79, 3.02, 3.16]}, "next_atom_beyond_those_A": 3.19, "Voronoi_volume_A3": 16.0, "from_the_nearest_Mo_site_A": 1.51}, "P_to_that_A": 2.5, "host_atoms_well_off_their_sites": 2, "over_the_lowest_form_eV": {"r²SCAN": 2.12}}, {"form": "G", "P": {"height_A": 1.34, "neighbours_A": {"Mo": [2.38, 2.42, 2.47, 2.53, 2.58, 2.67, 2.74, 2.97]}, "next_atom_beyond_those_A": 3.01, "Voronoi_volume_A3": 14.6, "from_the_nearest_Mo_site_A": 0.63, "Bader_charge_e": -1.06}, "Mo_atom_farthest_off_a_site": {"height_A": 0.07, "neighbours_A": {"Mo": [2.34, 2.49, 2.67, 2.71, 2.73, 2.75, 2.8, 2.89]}, "next_atom_beyond_those_A": 3.08, "Voronoi_volume_A3": 15.2, "from_the_nearest_Mo_site_A": 1.6}, "P_to_that_A": 4.25, "host_atoms_well_off_their_sites": 2, "over_the_lowest_form_eV": {"r²SCAN": 2.18}}], "lowest_form_over_the_lowest_state_of_P_here_eV": {"r²SCAN": 1.16, "PBEsol": 1.2, "RPBE": 1.07}, "main_hops": [{"hop": 1, "between_forms": ["one that isn't listed", "D"], "atoms_that_move_A": [["P", 1.58], ["Mo", 1.13], ["Mo", 1.08], ["Mo", 1.07], ["Mo", 0.88], ["Mo", 0.88]], "P_at_the_top": {"height_A": 0.36, "neighbours_A": {"Mo": [2.31, 2.33, 2.34, 2.37, 2.42]}, "next_atom_beyond_those_A": 2.96, "Voronoi_volume_A3": 14.2, "Bader_charge_e": -1.02}, "top_over_the_lowest_form_eV": {"r²SCAN": 0.68}}, {"hop": 2, "between_forms": ["E", "one that isn't listed"], "atoms_that_move_A": [["P", 1.58], ["Mo", 1.15], ["Mo", 1.1], ["Mo", 1.1], ["Mo", 0.91], ["Mo", 0.9]], "P_at_the_top": {"height_A": 0.36, "neighbours_A": {"Mo": [2.31, 2.33, 2.34, 2.37, 2.42]}, "next_atom_beyond_those_A": 2.88, "Voronoi_volume_A3": 14.2, "Bader_charge_e": -1.02}, "top_over_the_lowest_form_eV": {"r²SCAN": 0.71}}, {"hop": 3, "between_forms": ["one that isn't listed", "one that isn't listed"], "atoms_that_move_A": [["P", 1.57], ["Mo", 1.18], ["Mo", 1.14], ["Mo", 1.12], ["Mo", 0.94], ["Mo", 0.93]], "P_at_the_top": {"height_A": 0.36, "neighbours_A": {"Mo": [2.31, 2.32, 2.34, 2.38, 2.42]}, "next_atom_beyond_those_A": 2.94, "Voronoi_volume_A3": 14.2, "Bader_charge_e": -1.02}, "top_over_the_lowest_form_eV": {"r²SCAN": 0.74}}, {"hop": 4, "between_forms": ["D", "E"], "atoms_that_move_A": [["Mo", 1.65], ["Mo", 1.65], ["Mo", 1.62], ["Mo", 1.61], ["P", 1.57], ["Mo", 1.53]], "P_at_the_top": {"height_A": 0.36, "neighbours_A": {"Mo": [2.27, 2.29, 2.42, 2.43, 2.46, 2.64, 2.72]}, "next_atom_beyond_those_A": 3.3, "Voronoi_volume_A3": 13.6, "Bader_charge_e": -1.06}, "top_over_its_two_ends_eV": {"r²SCAN": [0.4, 0.28]}, "top_over_the_lowest_form_eV": {"r²SCAN": 0.77}}, {"hop": 5, "between_forms": ["F", "G"], "atoms_that_move_A": [["P", 1.6], ["Mo", 0.85]], "P_at_the_top": {"height_A": 0.83, "neighbours_A": {"Mo": [2.31, 2.32, 2.37, 2.48, 2.66, 2.77, 2.79]}, "next_atom_beyond_those_A": 3.07, "Voronoi_volume_A3": 14.0, "Bader_charge_e": -1.04}, "top_over_its_two_ends_eV": {"r²SCAN": [0.33, 0.26]}, "top_over_the_lowest_form_eV": {"r²SCAN": 2.45}}], "lowest_route_along_[001]": {"hops_in_a_repeat": 9, "repeat_A": {"[001]": 12.6, "[1-20]": 0.0}, "highest_hop": 4, "migration_barrier_eV": {"r²SCAN": 0.77, "PBEsol": 0.78, "RPBE": 0.74}}, "lowest_route_along_[1-20]": {"hops_in_a_repeat": 13, "repeat_A": {"[001]": 0.0, "[1-20]": 7.04}, "highest_hop": 5, "migration_barrier_eV": {"r²SCAN": 2.45, "PBEsol": 2.42, "RPBE": 2.3}}}], "result": {"in the perfect crystal": {"carried_in_r²SCAN_by": "P in place of Mo, with one Mo vacancy", "activation_energy_eV": {"r²SCAN": 4.04, "PBEsol": 3.9, "RPBE": 3.62}}, "along [001]": {"carried_in_r²SCAN_by": "P as an interstitial, or on a site beside an interstitial Mo atom", "activation_energy_eV": {"r²SCAN": 1.93, "PBEsol": 1.98, "RPBE": 1.81}}, "along [1-20]": {"carried_in_r²SCAN_by": "P as an interstitial, or on a site beside an interstitial Mo atom", "activation_energy_eV": {"r²SCAN": 3.61, "PBEsol": 3.62, "RPBE": 3.38}}, "segregation_energy_eV_negative_if_bound": {"r²SCAN": -2.46, "PBEsol": -2.29, "RPBE": -2.33}, "easiest_top_over_the_lowest_state_in_the_perfect_crystal_eV": {"r²SCAN": -0.54, "PBEsol": -0.31, "RPBE": -0.52}, "easiest_direction_less_the_perfect_crystal_eV": {"r²SCAN": -2.11, "PBEsol": -1.92, "RPBE": -1.81}, "agreement": "The methods agree on the sign. In r²SCAN, PBEsol and RPBE the activation energy is lower along the boundary. They span 0.30 eV, or 14% of the largest.", "with_the_segregation_energy_counted": {"about": "That difference plus the segregation energy is the change in the activation energy of the flux of P, while it's dilute and in equilibrium with the perfect crystal. A strongly bound one soon fills its sites, and then gains less.", "easiest_direction_less_the_perfect_crystal_eV": {"r²SCAN": -4.58, "PBEsol": -4.21, "RPBE": -4.14}, "agreement": "The methods agree on the sign. In r²SCAN, PBEsol and RPBE that flux has a lower activation energy along the boundary. They span 0.44 eV, or 10% of the largest."}, "log10_rates": {"about": "The common logarithm of (kT/h) exp(−E/kT), per second, with that activation energy as E. The prefactor is assumed, and entropies and correlation are left out, so it may be off by a few powers of ten.", "at_100_C": {"easiest direction": {"r²SCAN": -13.2, "PBEsol": -13.9, "RPBE": -11.6, "spread": 2.3}, "perfect crystal": {"r²SCAN": -41.7, "PBEsol": -39.8, "RPBE": -36.0, "spread": 5.7}}, "at_400_C": {"easiest direction": {"r²SCAN": -1.3, "PBEsol": -1.7, "RPBE": -0.4, "spread": 1.3}, "perfect crystal": {"r²SCAN": -17.1, "PBEsol": -16.1, "RPBE": -14.0, "spread": 3.1}}}}, "structures": {"of": "P as an interstitial, or on a site beside an interstitial Mo atom, at the boundary, relaxed in r²SCAN", "cell_A": [[12.6031, 0.0, 0.0], [0.0, 7.0453, 0.0], [0.0, 0.0, 26.1918]], "boundary_at_z_A": 13.1, "symbols": "Mo Mo Mo Mo Mo Mo Mo Mo Mo Mo Mo Mo Mo Mo Mo Mo Mo Mo Mo Mo Mo Mo Mo Mo Mo Mo Mo Mo Mo Mo Mo Mo Mo Mo Mo Mo Mo Mo Mo Mo Mo Mo Mo Mo Mo Mo Mo Mo Mo Mo Mo Mo Mo Mo Mo Mo Mo Mo Mo Mo Mo Mo Mo Mo Mo Mo Mo Mo Mo Mo Mo Mo Mo Mo Mo Mo Mo Mo Mo Mo Mo Mo Mo Mo Mo Mo Mo Mo Mo Mo Mo Mo Mo Mo Mo Mo Mo Mo Mo Mo Mo Mo Mo Mo Mo Mo Mo Mo Mo Mo Mo Mo Mo Mo Mo Mo Mo Mo Mo Mo Mo Mo Mo Mo Mo Mo Mo Mo Mo Mo Mo Mo Mo Mo Mo Mo Mo Mo Mo Mo Mo Mo Mo Mo Mo Mo P", "lowest_form_A": [[9.45, 1.68, 0.0], [4.4, 1.76, 0.13], [6.96, 1.77, 0.29], [11.81, 4.15, 1.01], [2.4, 4.18, 1.03], [8.64, 4.18, 1.04], [5.54, 4.22, 1.05], [0.78, 6.44, 1.41], [10.29, 6.4, 1.43], [3.93, 6.38, 1.48], [7.13, 6.35, 1.51], [11.78, 6.35, 24.68], [2.38, 6.38, 24.72], [8.61, 6.4, 24.76], [5.52, 6.44, 24.79], [0.76, 4.22, 25.15], [10.26, 4.18, 25.15], [3.9, 4.18, 25.16], [7.09, 4.15, 25.18], [11.94, 1.77, 25.9], [1.9, 1.76, 26.06], [11.82, 1.41, 2.27], [2.42, 1.39, 2.36], [8.66, 1.38, 2.44], [5.53, 1.37, 2.47], [0.81, 3.51, 3.02], [10.24, 3.5, 3.03], [3.97, 3.51, 3.05], [7.09, 3.51, 3.08], [11.83, 5.65, 3.66], [2.38, 5.64, 3.69], [8.68, 5.63, 3.71], [5.53, 5.63, 3.72], [0.8, 0.67, 4.39], [10.26, 0.66, 4.41], [3.94, 0.67, 4.43], [7.1, 0.66, 4.44], [11.83, 2.8, 5.1], [2.37, 2.8, 5.12], [8.68, 2.8, 5.15], [5.52, 2.8, 5.17], [0.8, 4.91, 5.8], [10.26, 4.9, 5.8], [3.94, 4.91, 5.82], [7.1, 4.91, 5.85], [11.82, 7.01, 6.5], [2.37, -0.03, 6.52], [8.68, 7.0, 6.54], [5.52, -0.04, 6.55], [0.79, 2.07, 7.22], [10.25, 2.06, 7.23], [3.94, 2.07, 7.24], [7.1, 2.04, 7.22], [11.83, 4.17, 7.89], [2.36, 4.17, 7.9], [8.69, 4.17, 7.91], [5.51, 4.17, 7.92], [0.79, 6.32, 8.62], [10.26, 6.31, 8.63], [3.93, 6.31, 8.64], [7.1, 6.3, 8.68], [11.82, 1.35, 9.35], [2.36, 1.35, 9.36], [8.68, 1.3, 9.37], [5.51, 1.3, 9.38], [0.79, 3.49, 9.99], [10.26, 3.46, 10.0], [3.92, 3.46, 10.01], [7.09, 3.37, 9.89], [11.82, 5.62, 10.61], [2.36, 5.62, 10.62], [8.74, 5.58, 10.68], [5.44, 5.58, 10.69], [0.78, 0.7, 11.59], [10.18, 0.62, 11.65], [3.99, 0.61, 11.66], [7.09, 0.42, 12.04], [11.82, 2.84, 12.05], [2.35, 2.84, 12.04], [8.69, 2.71, 12.03], [0.78, 5.24, 12.75], [10.98, 5.41, 13.11], [3.19, 5.4, 13.12], [8.57, 5.29, 13.62], [5.6, 5.29, 13.62], [0.78, 2.93, 14.11], [10.21, 2.93, 14.13], [3.96, 2.92, 14.13], [7.08, 2.91, 14.16], [11.85, 0.69, 14.54], [2.32, 0.69, 14.54], [8.69, 0.81, 14.63], [5.48, 0.81, 14.64], [0.78, 5.68, 15.37], [10.24, 5.72, 15.6], [3.93, 5.73, 15.6], [7.08, 5.76, 15.64], [11.8, 3.58, 16.14], [2.36, 3.57, 16.15], [8.65, 3.58, 16.22], [5.51, 3.58, 16.23], [0.78, 1.43, 16.78], [10.24, 1.46, 16.84], [3.92, 1.46, 16.84], [7.08, 1.48, 16.87], [11.82, 6.41, 17.54], [2.34, 6.41, 17.55], [8.66, 6.42, 17.61], [5.5, 6.42, 17.61], [0.78, 4.27, 18.22], [10.23, 4.26, 18.28], [3.93, 4.26, 18.29], [7.08, 4.27, 18.32], [11.8, 2.16, 18.93], [2.35, 2.16, 18.94], [8.65, 2.16, 18.98], [5.5, 2.16, 18.99], [0.78, 0.04, 19.63], [10.23, 7.09, 19.66], [3.93, 0.05, 19.68], [7.07, 7.1, 19.71], [11.81, 4.98, 20.35], [2.35, 4.98, 20.36], [8.65, 4.98, 20.4], [5.5, 4.98, 20.41], [0.77, 2.87, 21.01], [10.23, 2.87, 21.04], [3.92, 2.87, 21.07], [7.07, 2.87, 21.1], [11.8, 0.73, 21.74], [2.35, 0.73, 21.76], [8.64, 0.72, 21.79], [5.5, 0.72, 21.81], [0.78, 5.68, 22.46], [10.22, 5.68, 22.48], [3.92, 5.69, 22.5], [7.07, 5.69, 22.55], [11.82, 3.55, 23.11], [2.33, 3.56, 23.13], [8.66, 3.55, 23.16], [5.49, 3.54, 23.17], [0.77, 1.4, 23.71], [10.24, 1.41, 23.75], [3.87, 1.42, 23.83], [7.08, 1.44, 23.93], [5.49, 2.71, 12.03], [7.09, 4.54, 12.01]], "top_of_the_easiest_route_A": [[9.45, 1.68, 0.0], [4.4, 1.76, 0.13], [6.96, 1.77, 0.29], [11.81, 4.15, 1.01], [2.4, 4.18, 1.03], [8.64, 4.18, 1.04], [5.54, 4.22, 1.05], [0.78, 6.44, 1.41], [10.29, 6.4, 1.43], [3.93, 6.38, 1.48], [7.13, 6.35, 1.51], [11.78, 6.35, 24.68], [2.38, 6.38, 24.72], [8.61, 6.4, 24.76], [5.52, 6.44, 24.79], [0.76, 4.22, 25.15], [10.26, 4.18, 25.15], [3.9, 4.18, 25.16], [7.09, 4.15, 25.18], [11.94, 1.77, 25.9], [1.9, 1.76, 26.06], [11.79, 1.42, 2.28], [2.41, 1.41, 2.36], [8.65, 1.39, 2.44], [5.52, 1.39, 2.47], [0.79, 3.53, 3.02], [10.22, 3.53, 3.04], [3.96, 3.53, 3.05], [7.08, 3.53, 3.07], [11.8, 5.67, 3.66], [2.34, 5.67, 3.68], [8.66, 5.66, 3.71], [5.5, 5.66, 3.71], [0.76, 0.7, 4.39], [10.24, 0.7, 4.42], [3.91, 0.7, 4.41], [7.08, 0.7, 4.44], [11.79, 2.84, 5.11], [2.33, 2.84, 5.11], [8.65, 2.84, 5.16], [5.49, 2.84, 5.15], [0.75, 4.94, 5.8], [10.22, 4.94, 5.82], [3.9, 4.95, 5.8], [7.07, 4.94, 5.82], [11.77, 7.06, 6.51], [2.31, 0.01, 6.5], [8.64, 7.05, 6.55], [5.48, 0.01, 6.51], [0.74, 2.12, 7.22], [10.21, 2.12, 7.25], [3.89, 2.12, 7.21], [7.06, 2.12, 7.23], [11.77, 4.22, 7.91], [2.3, 4.22, 7.87], [8.63, 4.23, 7.96], [5.47, 4.23, 7.9], [0.72, 6.36, 8.62], [10.18, 6.35, 8.65], [3.87, 6.36, 8.59], [7.04, 6.35, 8.6], [11.75, 1.4, 9.37], [2.29, 1.41, 9.33], [8.62, 1.38, 9.36], [5.43, 1.41, 9.28], [0.74, 3.53, 9.99], [10.18, 3.54, 10.05], [3.85, 3.53, 9.97], [7.02, 3.56, 10.0], [11.79, 5.66, 10.66], [2.31, 5.67, 10.58], [8.61, 5.6, 10.82], [5.38, 5.65, 10.62], [0.7, 0.72, 11.6], [10.14, 0.62, 11.62], [3.83, 0.68, 11.55], [6.91, 0.73, 11.31], [11.82, 2.9, 12.06], [2.32, 2.87, 12.03], [8.64, 2.87, 12.04], [5.4, 2.85, 12.0], [1.05, 5.34, 12.84], [11.22, 5.41, 13.18], [3.61, 5.33, 12.9], [8.76, 5.12, 13.53], [6.11, 5.16, 13.06], [0.78, 2.93, 14.11], [10.27, 2.9, 14.15], [3.96, 2.91, 14.12], [7.14, 2.74, 14.13], [11.95, 0.67, 14.52], [2.35, 0.6, 14.49], [9.02, 0.76, 14.92], [5.36, 0.66, 14.67], [0.82, 5.64, 15.42], [10.33, 5.64, 15.64], [4.01, 5.61, 15.46], [7.15, 5.63, 15.58], [11.86, 3.53, 16.18], [2.4, 3.52, 16.14], [8.71, 3.52, 16.23], [5.58, 3.5, 16.16], [0.86, 1.39, 16.8], [10.36, 1.43, 16.95], [3.97, 1.39, 16.82], [7.13, 1.39, 16.89], [11.9, 6.36, 17.57], [2.41, 6.35, 17.52], [8.71, 6.35, 17.62], [5.55, 6.34, 17.56], [0.84, 4.22, 18.25], [10.28, 4.23, 18.32], [3.98, 4.21, 18.26], [7.12, 4.22, 18.3], [11.86, 2.12, 18.97], [2.4, 2.12, 18.94], [8.69, 2.11, 19.0], [5.54, 2.11, 18.96], [0.84, 0.0, 19.64], [10.27, 7.05, 19.7], [3.97, 0.0, 19.65], [7.11, 7.04, 19.7], [11.85, 4.95, 20.37], [2.4, 4.94, 20.36], [8.68, 4.94, 20.41], [5.54, 4.94, 20.39], [0.82, 2.84, 21.02], [10.26, 2.84, 21.06], [3.96, 2.83, 21.06], [7.1, 2.83, 21.1], [11.83, 0.7, 21.75], [2.39, 0.7, 21.76], [8.66, 0.69, 21.8], [5.52, 0.69, 21.8], [0.8, 5.66, 22.47], [10.25, 5.66, 22.5], [3.95, 5.66, 22.5], [7.09, 5.67, 22.54], [11.83, 3.53, 23.12], [2.35, 3.54, 23.13], [8.68, 3.52, 23.17], [5.51, 3.53, 23.17], [0.79, 1.39, 23.72], [10.26, 1.39, 23.76], [3.89, 1.41, 23.83], [7.09, 1.42, 23.92], [7.4, 0.12, 13.45]]}, "notes_on_the_results": {"doubts": ["For P as an interstitial, or on a site beside an interstitial Mo atom, at the boundary: its highest hop along [001] moves 6 atoms at once, by 9.6 Å in all, in a cell only 7.0 Å wide, so its barrier may depend on that width."]}, "run_times": ["search for forms and paths on the learned potential PET-MAD, 32 runs (127 to 147 atoms): 2 to 2,084 s each on 8 vCPUs (AMD EPYC, Intel Xeon).", "search for forms and paths on the learned potential PET-MAD, 2 runs (145 to 147 atoms): 4,385 to 4,448 s each on 16 vCPUs (AMD EPYC, Intel Xeon).", "force constants on the learned potential PET-MAD, from which DFT's optimiser starts, 32 runs (145 to 147 atoms): 30 to 336 s each on 8 vCPUs (AMD EPYC, Intel Xeon).", "r²SCAN relaxations of forms, paths and saddles in the DFT code, 39 runs (145 to 147 atoms): 17 to 200 s each on one H100.", "r²SCAN single point, with a search for lower electronic states, in the DFT code, 32 runs (127 to 147 atoms): 32 to 60 s each on one H100.", "PBEsol stresses of the perfect crystal, for its lattice, in the DFT code (1 atoms): 5 s on 16 vCPUs (AMD EPYC).", "PBEsol single point, with a search for lower electronic states, in the DFT code, 16 runs (127 to 147 atoms): 22 to 34 s each on one H100.", "RPBE stresses of the perfect crystal, for its lattice, in the DFT code (1 atoms): 4 s on 16 vCPUs (AMD EPYC).", "RPBE single point, with a search for lower electronic states, in the DFT code, 16 runs (127 to 147 atoms): 16 to 35 s each on one H100.", "r²SCAN single point, with a search for lower electronic states, in the DFT code (146 atoms): 46 s on one H200.", "PBEsol single point, with a search for lower electronic states, in the DFT code (146 atoms): 21 s on one H200.", "RPBE single point, with a search for lower electronic states, in the DFT code (146 atoms): 22 s on one H200.", "r²SCAN relaxations of forms, paths and saddles in the DFT code, 7 runs (127 to 129 atoms): 489 to 1,175 s each on 8 vCPUs (AMD EPYC 9755).", "r²SCAN single point, with a search for lower electronic states, in the DFT code (128 atoms): 265 s on 16 vCPUs (AMD EPYC).", "PBEsol single point, with a search for lower electronic states, in the DFT code (128 atoms): 143 s on 16 vCPUs (AMD EPYC).", "RPBE single point, with a search for lower electronic states, in the DFT code (128 atoms): 108 s on 16 vCPUs (AMD EPYC)."]}